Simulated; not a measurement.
{"formula": "Y3Co8Ga", "space_group": "R3m", "property": "relaxed structure and formation energy", "method": {"name": "r²SCAN", "program": "dft", "known_error": "On magnetic metals in our tests, it missed measured formation enthalpies by 0.08 eV per atom and volumes by 2% on average. Its competing phases and elements may have used any of our builds. Put on one zero, their energies agreed within 0.13 meV per atom in nine of ten, but about one magnetic run in fifty ended in another state."}, "notes": ["A learned potential took the relaxation's first steps, and DFT finished it. No distortion of lower symmetry was looked for, except any that an order of spins or orbitals brings, so the crystal may be unstable against one.", "The hull is built from a list of measured and predicted phases of these elements, in the same method. Most of those were relaxed by a learned potential and then loosely by DFT, which in a few left the potential's cell as it was.", "In our tests the cohesive energies of 22 transition metals missed by 0.4 eV per atom on average, and a compound carries its elements' errors in proportion.", "The states at the Fermi level are averaged over about 0.1 eV.", "A label such as Y1 counts that element's sites, in the structure's order.", "The formation energy is relative to hcp Y (ferromagnetic in r²SCAN, unlike the real metal; the moments lower that metal by about 40 meV per Y atom), ferromagnetic fcc Co (lower in r²SCAN than its usual form) and α-Ga.", "Our list of phases has no other structure of this formula, so none was compared.", "r²SCAN puts the magnetic metals Cr, Fe and Co too low in energy beside many of their compounds, so one that has been made can seem unstable, most of all where that element is among its competing phases. In our tests, the formation energies of CoSb, Co₂P, Zr₂Co, HfCo₂, FeGe, FeSi and Cr₃Si lay about 0.1 to 0.2 eV per atom above measured ones, but those of Pt's alloys with Cr or Fe (CrPt₃, FePt, FePt₃ and Fe₃Pt) lay about as far below.", "r²SCAN can give a metal moments that are too large, or that the real one lacks, and can choose the wrong order."], "values": {"formation_energy_eV_per_atom": -0.104, "energy_above_hull_meV_per_atom": 114, "cohesive_energy_eV_per_atom": 4.52, "band_gap_eV": 0.0, "states_at_fermi_level_per_eV_per_atom": 0.92, "unenhanced_sommerfeld_coefficient_mJ_per_K2_per_mol_of_atoms": 2.16, "density_g_per_cm3": 7.55, "volume_Å3_per_atom": 14.81, "magnetic_order": "ferromagnetic", "kind_of_order_is_decided_in_this_method": true, "net_moment_μB_per_formula_unit": 10.87, "dimensions_of_bonding": 3, "is_polar": true, "nearest_neighbours_Å": {"Co–Co": 2.44, "Co–Ga": 2.77, "Y–Co": 2.79}, "neighbours": {"Y1": "12 Co (3 at 2.79, 3 at 2.94 and 6 at 2.95 Å), 3 Ga at 3.01 Å and 1 Y at 3.14 Å", "Y2": "12 Co (3 at 2.94 and 9 at 2.98 Å) and 4 Y (3 at 3.13 and 1 at 3.14 Å)", "Y3": "12 Co (6 at 2.88, 3 at 2.98 and 3 at 3.13 Å), 1 Ga at 2.99 Å and 3 Y at 3.13 Å", "Co1": "6 Co (3 at 2.44 and 3 at 2.50 Å), 3 Ga at 2.92 Å and 3 Y at 2.94 Å [icosahedron]", "Co2": "6 Co (3 at 2.52 and 3 at 2.53 Å) and 6 Y (3 at 2.94 and 3 at 2.98 Å) [icosahedron]", "Co3": "6 Co (3 at 2.44, 1 at 2.52 and 2 at 2.59 Å), 4 Y (1 at 2.79, 2 at 2.88 and 1 at 2.98 Å) and 2 Ga at 2.98 Å [icosahedron]", "Co4": "6 Co at 2.50 to 2.53 Å, 1 Ga at 2.77 Å and 5 Y (2 at 2.95, 2 at 2.98 and 1 at 3.13 Å) [icosahedron]", "Ga": "12 Co (3 at 2.77, 3 at 2.92 and 6 at 2.98 Å) and 4 Y (1 at 2.99 and 3 at 3.01 Å)"}, "lowest_mixture_of_other_formulas": [{"formula": "Y3Co8", "space_group": "Im-3m", "share_of_atoms": 0.513, "formation_energy_eV_per_atom": -0.14, "structure_is_by_analogy": true}, {"formula": "YCo11", "space_group": "I4_1/amd", "share_of_atoms": 0.32, "formation_energy_eV_per_atom": -0.06, "structure_is_from": "our own calculations"}, {"formula": "YGa", "space_group": "Cmcm", "share_of_atoms": 0.167, "formation_energy_eV_per_atom": -0.764, "structure_is_from": "the Materials Project"}], "energy_above_that_mixture_meV_per_atom": 114}, "structure": {"cell": {"a": 5.026, "c": 24.379}, "sites": [["Y", "3a", 0, 0, 0], ["Y", "3a", 0, 0, 0.1288], ["Y", "3a", 0, 0, 0.5106], ["Co", "3a", 0, 0, 0.3135], ["Co", "3a", 0, 0, 0.8153], ["Co", "9b", 0.1616, 0.8384, 0.9013], ["Co", "9b", 0.1672, 0.8328, 0.3968], ["Ga", "3a", 0, 0, 0.6333]], "relaxed_in": "r²SCAN", "before_relaxation": {"source": "a calculated one from the Alexandria database", "space_group": "R3m", "cell": {"a": 4.995, "c": 24.519}, "sites": [["Y", "3a", 0, 0, 0], ["Y", "3a", 0, 0, 0.1281], ["Y", "3a", 0, 0, 0.5102], ["Co", "3a", 0, 0, 0.3152], ["Co", "3a", 0, 0, 0.8158], ["Co", "9b", 0.1658, 0.8342, 0.9015], ["Co", "9b", 0.1683, 0.8317, 0.3974], ["Ga", "3a", 0, 0, 0.6326]]}}, "run_times": {"relaxation_and_ground_state": ["The learned potential PET-OMat, first guess at the structure, which DFT may not use (12 atoms): 9 s on 4 vCPUs (Intel Xeon).", "r²SCAN single point, 12 runs (12 atoms): from 22 s (196 k-points, light settings) to 66 s (196 k-points, spin-polarised, light settings) on 4 vCPUs (Intel Xeon), summing to 9.1 min.", "r²SCAN single point, 16 runs (spin-polarised): from 7 s (24 atoms, 98 k-points, light settings) to 49 s (24 atoms, 256 k-points) on 16 vCPUs, summing to 7.7 min.", "r²SCAN relaxation, 6 runs (spin-polarised): from 29 s (12 atoms, 256 k-points, 2 steps) to 2.1 min (24 atoms, 128 k-points, 8 steps) on 16 vCPUs (Intel Xeon), summing to 6.5 min.", "r²SCAN single point (12 atoms, 196 k-points, spin-polarised, light settings): 93 s on 4 vCPUs (Intel Xeon).", "r²SCAN single point with band energies (12 atoms, 512 k-points, bands at 150 k-points, spin-polarised): 53 s on 16 vCPUs (Intel Xeon).", "Together these used 4.7 vCPU-hours."]}}